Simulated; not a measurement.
{"formula": "C16H12MnN8", "space_group": "C2/c", "property": "electric field gradients and quadrupole couplings", "method": {"name": "r²SCAN+rVV10", "program": "dft", "known_error": "In our tests on 74 crystals, none a known magnet or with a U, 83 quadrupole couplings lay typically 10% from the measured ones, but small ones can be far off, and in four salts with nearly degenerate d orbitals Fe's Mössbauer splittings were mostly 1.6 to 3 times too large."}, "notes": ["The gradients are for atoms at rest. Vzz is the tensor's principal value of largest size. A coupling is the size of eQVzz/h, for the isotope's tabulated quadrupole moment Q (Stone, IAEA, INDC(NDS)-0833, 2021). A site's number counts its element's sites in the structure's order.", "The gradients are those of the magnetic state, whose order, uneven filling of the orbitals or slight distortion can give a site a gradient or an asymmetry that the structure's symmetry forbids. Where it makes a site's atoms differ, the largest is given. An NQR line leaves out the hyperfine field of that order, which would split it.", "Our tests had no ²H, and no ¹⁴N in a molecule. Where water or a CH₃, NH₃ or NH₄ group turns, a measured coupling is an average, and can be far smaller.", "The remaining notes are on the crystal's structure and ground state.", "Without a U, the gap in r²SCAN+rVV10 of a compound with moments on an open d shell can be several times too narrow.", "r²SCAN+rVV10 can choose the wrong magnetic order, or give one to a crystal that really has none."], "caution": "Some of these results are doubtful; see the notes after them.", "structure": {"cell": {"a": 16.595, "b": 9.605, "c": 11.825, "beta": 119.59}, "sites": [["Mn", "4c", 0.25, 0.25, 0], ["C", "8f", 0.044, 0.1622, 0.9503], ["C", "8f", 0.0516, 0.1529, 0.2707], ["C", "8f", 0.104, 0.282, 0.3395], ["C", "8f", 0.0847, 0.3592, 0.4232], ["C", "8f", 0.1098, 0.1744, 0.6998], ["C", "8f", 0.1346, 0.4792, 0.4799], ["C", "8f", 0.1752, 0.3303, 0.3195], ["C", "8f", 0.2206, 0.4527, 0.378], ["N", "8f", 0.0407, 0.1229, 0.5971], ["N", "8f", 0.123, 0.1905, 1.0033], ["N", "8f", 0.178, 0.2119, 0.791], ["N", "8f", 0.2006, 0.4721, 0.9564], ["H", "8f", 0.0612, 0.1354, 0.187], ["H", "8f", 0.0301, 0.328, 0.4429], ["H", "8f", 0.0842, 0.0634, 0.3351], ["H", "8f", 0.1209, 0.5412, 0.5452], ["H", "8f", 0.194, 0.2749, 0.256], ["H", "8f", 0.2742, 0.5053, 0.8606]], "relaxed_in": "r²SCAN+rVV10", "starting_structure": "a measured one from the Crystallography Open Database"}, "values": {"sites": {"Mn": {"Vzz_1e21_V_per_m2": 1.21, "asymmetry": 0.43, "Vzz_axis": "at 76° to its shortest bond (to N)", "isotope": "55Mn", "quadrupole_coupling_size_MHz": 9.65, "highest_NQR_line_MHz": 2.8}, "C1": {"Vzz_1e21_V_per_m2": -2.74, "asymmetry": 0.16}, "C2": {"Vzz_1e21_V_per_m2": 0.85, "asymmetry": 0.97}, "C3": {"Vzz_1e21_V_per_m2": 3.95, "asymmetry": 0.19}, "C4": {"Vzz_1e21_V_per_m2": 2.61, "asymmetry": 0.13}, "C5": {"Vzz_1e21_V_per_m2": -2.7, "asymmetry": 0.16}, "C6": {"Vzz_1e21_V_per_m2": 2.98, "asymmetry": 0.72}, "C7": {"Vzz_1e21_V_per_m2": 2.95, "asymmetry": 0.05}, "C8": {"Vzz_1e21_V_per_m2": 3.16, "asymmetry": 0.75}, "N1": {"Vzz_1e21_V_per_m2": 7.91, "asymmetry": 0.36, "isotope": "14N", "quadrupole_coupling_size_MHz": 3.91, "highest_NQR_line_MHz": 3.29}, "N2": {"Vzz_1e21_V_per_m2": -2.81, "asymmetry": 0.74, "isotope": "14N", "quadrupole_coupling_size_MHz": 1.39, "highest_NQR_line_MHz": 1.3}, "N3": {"Vzz_1e21_V_per_m2": -2.98, "asymmetry": 0.72, "isotope": "14N", "quadrupole_coupling_size_MHz": 1.47, "highest_NQR_line_MHz": 1.37}, "N4": {"Vzz_1e21_V_per_m2": -7.47, "asymmetry": 0.18, "isotope": "14N", "quadrupole_coupling_size_MHz": 3.69, "highest_NQR_line_MHz": 2.93}, "H1": {"Vzz_1e21_V_per_m2": 2.73, "asymmetry": 0.04, "isotope": "2H", "quadrupole_coupling_size_MHz": 0.189, "highest_NQR_line_MHz": 0.143}, "H2": {"Vzz_1e21_V_per_m2": 2.92, "asymmetry": 0.07, "isotope": "2H", "quadrupole_coupling_size_MHz": 0.202, "highest_NQR_line_MHz": 0.155}, "H3": {"Vzz_1e21_V_per_m2": 2.68, "asymmetry": 0.03, "isotope": "2H", "quadrupole_coupling_size_MHz": 0.186, "highest_NQR_line_MHz": 0.141}, "H4": {"Vzz_1e21_V_per_m2": 2.81, "asymmetry": 0.08, "isotope": "2H", "quadrupole_coupling_size_MHz": 0.194, "highest_NQR_line_MHz": 0.149}, "H5": {"Vzz_1e21_V_per_m2": 2.78, "asymmetry": 0.06, "isotope": "2H", "quadrupole_coupling_size_MHz": 0.192, "highest_NQR_line_MHz": 0.147}, "H6": {"Vzz_1e21_V_per_m2": 2.79, "asymmetry": 0.07, "isotope": "2H", "quadrupole_coupling_size_MHz": 0.193, "highest_NQR_line_MHz": 0.148}}}, "ground_state": {"method": "r²SCAN+rVV10", "program": "dft", "energy_above_hull_meV_per_atom": 234, "magnetic_order": "antiferromagnetic"}, "notes_on_the_results": {"notes": ["By Löwdin's projections, Mn's d orbitals hold 5.20 electrons, and dxy + dx²−y² − (dxz + dyz)/2 − dz² is +0.02, with z along the axis of Vzz. These counts move charge from anions to cations, so they compare only between sites with like neighbours, and to about 0.03 electron. A positive imbalance makes Vzz more positive, but uneven p orbitals, which aren't counted, often outweigh it.", "Where the asymmetry is near 1, Vzz's sign and axis say little.", "The remaining notes are on the crystal's structure and ground state.", "The crystal's relaxation moved far from the starting structure.", "Its volume ends 8% smaller and its cell's c ends 10% shorter than in the measured structure from which it began. The calculation leaves out thermal and zero-point expansion."]}, "run_times": {"this_property": ["r²SCAN+rVV10 single point with electric field gradients (74 atoms, 48 k-points, spin-polarised): 2.4 min on 16 vCPUs (AMD EPYC).", "r²SCAN+rVV10 single point (74 atoms, 48 k-points, spin-polarised): 2.7 min on 16 vCPUs (AMD EPYC).", "Together these used 81 vCPU-minutes."]}}